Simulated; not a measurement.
{"formula": "Cs4RbReO6", "space_group": "C2/m", "property": "electric field gradients and quadrupole couplings", "method": {"name": "r²SCAN", "program": "dft", "known_error": "In our tests on 74 crystals, 83 quadrupole couplings of various elements lay typically 10% from the measured ones, and within 25% four times in five, though small ones can be far off."}, "notes": ["The gradients are for atoms at rest. Vzz is the tensor's principal value of largest size. A coupling is the size of eQVzz/h, for the isotope's tabulated quadrupole moment Q (Stone, IAEA, INDC(NDS)-0833, 2021). A site's number counts its element's sites in the structure's order. The gradients are calculated with harder PAW data than usual, which can change the gradients at elements other than Re by about a tenth.", "Spin–orbit coupling is left out, which can move the gradients at and beside Re. In our tests it moved some heavy elements' by next to nothing, and Bi's in Bi₂Se₃ by over half.", "The remaining notes are on the crystal's structure and ground state.", "The gap in r²SCAN is typically 20 to 30% too narrow, by our tests."], "caution": "Some of these results are doubtful; see the notes after them.", "structure": {"cell": {"a": 6.897, "b": 12.053, "c": 6.65, "beta": 111.91}, "sites": [["Cs", "4g", 0, 0.3353, 0], ["Cs", "4h", 0, 0.1669, 0.5], ["Rb", "2a", 0, 0, 0], ["Re", "2d", 0, 0.5, 0.5], ["O", "4i", 0.337, 0, 0.6764], ["O", "8j", 0.1758, 0.3892, 0.6801]], "relaxed_in": "r²SCAN", "starting_structure": "a calculated one from the Open Quantum Materials Database"}, "values": {"sites": {"Cs1": {"Vzz_1e21_V_per_m2": -16.4, "asymmetry": 0.58, "isotope": "133Cs", "quadrupole_coupling_size_MHz": 1.36, "highest_NQR_line_MHz": 0.281}, "Cs2": {"Vzz_1e21_V_per_m2": 20.2, "asymmetry": 0.05, "isotope": "133Cs", "quadrupole_coupling_size_MHz": 1.67, "highest_NQR_line_MHz": 0.359}, "Rb": {"Vzz_1e21_V_per_m2": -16.8, "asymmetry": 0.5, "isotope": "87Rb", "quadrupole_coupling_size_MHz": 54.3, "highest_NQR_line_MHz": 28.3}, "Re": {"Vzz_1e21_V_per_m2": -2.26, "asymmetry": 0.83, "Vzz_axis": "at 45° to its shortest bond (to O)", "isotope": "187Re", "quadrupole_coupling_size_MHz": 106, "highest_NQR_line_MHz": 28.8}, "O1": {"Vzz_1e21_V_per_m2": 2.63, "asymmetry": 0.12, "isotope": "17O", "quadrupole_coupling_size_MHz": 1.63, "highest_NQR_line_MHz": 0.487}, "O2": {"Vzz_1e21_V_per_m2": 2.31, "asymmetry": 0.18, "isotope": "17O", "quadrupole_coupling_size_MHz": 1.43, "highest_NQR_line_MHz": 0.427}}}, "ground_state": {"method": "r²SCAN", "program": "dft", "energy_above_hull_meV_per_atom": 5, "magnetic_order": "none"}, "notes_on_the_results": {"notes": ["By Löwdin's projections, Re's d orbitals hold 4.50 electrons, and dxy + dx²−y² − (dxz + dyz)/2 − dz² is 0.00, with z along the axis of Vzz. These counts move charge from anions to cations, so they compare only between sites with like neighbours, and to about 0.03 electron. A positive imbalance makes Vzz more positive, but uneven p orbitals, which aren't counted, often outweigh it.", "Where the asymmetry is near 1, Vzz's sign and axis say little."]}, "run_times": {"this_property": ["r²SCAN single point with electric field gradients (12 atoms, 180 k-points, 800 eV cutoff): 2.2 min on 4 vCPUs (Intel Xeon).", "r²SCAN single point (12 atoms, 180 k-points): 42 s on 4 vCPUs (Intel Xeon).", "Together these used 11 vCPU-minutes."]}}